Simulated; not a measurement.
{"formula": "LiBa2CoH6", "space_group": "P-3m1", "property": "relaxed structure and formation energy", "method": {"name": "r²SCAN", "program": "dft", "known_error": "On compounds other than oxides and halides in our tests, it missed measured formation enthalpies by 0.06 eV per atom and volumes by 1.6% on average. Its competing phases and elements may have used any of our builds. Put on one zero, their energies agreed within 0.13 meV per atom in nine of ten, but about one magnetic run in fifty ended in another state."}, "notes": ["A learned potential took the relaxation's first steps, and DFT finished it. No distortion of lower symmetry was looked for, except any that an order of spins or orbitals brings, so the crystal may be unstable against one.", "The hull is built from a list of measured and predicted phases of these elements, in the same method. Most of those were relaxed by a learned potential and then loosely by DFT, which in a few left the potential's cell as it was.", "In our tests the cohesive energies of 22 transition metals missed by 0.4 eV per atom on average, and a compound carries its elements' errors in proportion.", "The formation energy leaves out zero-point energy, which matters with so much hydrogen.", "Our list of phases has no other structure of this formula, so none was compared.", "Its gap is called direct or indirect in the zone of the magnetic cell, which is twice as large as the crystal's primitive cell and folds its bands.", "r²SCAN can choose the wrong magnetic order, or give one to a crystal that really has none.", "r²SCAN puts the magnetic metals Cr, Fe and Co too low in energy beside many of their compounds, so this crystal's energy above the hull may be too high."], "caution": "Some of these results are doubtful; see the notes after them.", "structure": {"cell": {"a": 5.563, "c": 4.706}, "sites": [["Li", "1a", 0, 0, 0], ["Ba", "2d", "1/3", "2/3", 0.2586], ["Co", "1b", 0, 0, 0.5], ["H", "6i", 0.1501, 0.8499, 0.721]], "relaxed_in": "r²SCAN", "before_relaxation": {"source": "a calculated one from the Alexandria database", "space_group": "P-3m1", "cell": {"a": 5.576, "c": 4.722}, "sites": [["Li", "1a", 0, 0, 0], ["Ba", "2d", "1/3", "2/3", 0.2612], ["Co", "1b", 0, 0, 0.5], ["H", "6i", 0.1448, 0.8552, 0.7117]]}}, "values": {"formation_energy_eV_per_atom": -0.537, "energy_above_hull_meV_per_atom": 25, "cohesive_energy_eV_per_atom": 2.98, "band_gap_eV": 0.94, "gap_is_direct": false, "least_direct_gap_eV": 1.05, "density_g_per_cm3": 4.56, "volume_Å3_per_atom": 12.61, "magnetic_order": "antiferromagnetic", "kind_of_order_is_decided_in_this_method": true, "net_moment_μB_per_formula_unit": 0.0, "dimensions_of_bonding": 3, "is_polar": false, "nearest_neighbours_Å": {"Co–H": 1.78, "Li–H": 1.95, "Ba–H": 2.79}, "neighbours": {"Li": "6 H at 1.95 Å [LiH₆ octahedron, angles 80 to 100°]", "Ba": "12 H (6 at 2.79, 3 at 2.80 and 3 at 3.09 Å) [BaH₁₂ anticuboctahedron]", "Co": "6 H at 1.78 Å [CoH₆ octahedron]", "H": "1 Co at 1.78 Å, 1 Li at 1.95 Å and 4 Ba (2 at 2.79, 1 at 2.80 and 1 at 3.09 Å)"}, "shortest_distances_of_other_pairs_Å": {"Li–Co": 2.35, "Ba–Co": 3.41, "Li–Ba": 3.43, "Ba–Ba": 3.93}, "lowest_mixture_of_other_formulas": [{"formula": "LiBaH3", "space_group": "Pm-3m", "share_of_atoms": 0.5, "formation_energy_eV_per_atom": -0.627, "structure_is_from": "the Materials Project"}, {"formula": "Ba2CoH6", "space_group": "Fm-3m", "share_of_atoms": 0.45, "formation_energy_eV_per_atom": -0.551, "structure_is_from": "Alexandria"}, {"formula": "Co", "share_of_atoms": 0.05}], "energy_above_that_mixture_meV_per_atom": 25}, "notes_on_the_results": {"notes": ["Through its 6 H, Li shares faces with 6 Ba and 2 Co, and corners with 6 Ba. Through its 12 H, Ba shares faces with 3 Li, 8 Ba and 3 Co, and corners with 3 Li, 6 Ba and 3 Co. Through its 6 H, Co shares faces with 2 Li and 6 Ba, and corners with 6 Ba.", "The formation energy is relative to bcc Li, bcc Ba, ferromagnetic fcc Co (lower in r²SCAN than its usual form) and H₂ molecules.", "A non-collinear magnetic order, of which none was calculated, is likely to be lower.", "Without a U, the gap in r²SCAN of a compound with moments on an open d shell can be several times too narrow."]}, "run_times": {"relaxation_and_ground_state": ["The learned potential PET-OMat, first guess at the structure, which DFT may not use (10 atoms): 17 s on 4 vCPUs (Intel Xeon).", "r²SCAN single point, 7 runs: from 6 s (10 atoms, 162 k-points, light settings) to 21 s (20 atoms, 81 k-points, spin-polarised, light settings) on 4 vCPUs (Intel Xeon), summing to 97 s.", "r²SCAN single point, 3 runs (20 atoms, spin-polarised): from 9 s (90 k-points, light settings) to 15 s (150 k-points) on 16 vCPUs (Intel Xeon), summing to 35 s.", "r²SCAN relaxation (10 atoms, 162 k-points, spin-polarised, 7 steps): 5 s on 16 vCPUs (AMD EPYC).", "r²SCAN single point with band energies, 2 runs (20 atoms, 150 k-points, spin-polarised): 15 s (bands at 25 k-points) and 32 s (bands at 158 k-points) on 16 vCPUs (Intel Xeon).", "Together these used 31 vCPU-minutes."]}}